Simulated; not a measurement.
{"series": "on α-cristobalite SiO₂(101) with 4.9 single silanols per nm²: first PdL₂ binds at O–H and loses L as HL; and in this step H₂O replaces the grafted group's L with OH, releasing HL", "what_changes": "the ligand L", "about": "These values are gathered from the members' own records, and the series may have further members that aren't given here. A pair of members is compared in the methods that have both. The methods disagree on it if two put it in opposite orders, each by more than any stated margin, and it's otherwise too close to tell if one is within that margin. Signs are counted likewise. A percentage is null where the mean size is within the margin. Agreement between methods doesn't show that they're right.", "quantities": [{"quantity": "the barrier from the lowest earlier minimum on the surface to the saddle, in eV", "methods_and_checks": ["Plane-wave PAW DFT on slabs in VASP 6.6.1, with no zero-point terms. A learned potential proposed the structures, r²SCAN+rVV10 converged them, and any other method is a single point on those. This sort of step missed our check against measurements. Against 4 measured apparent activation energies, of silanes with silica's OH and of water with Al–CH₃, with zero-point terms added, r²SCAN+rVV10 was off by 0.27 eV on average (31% of their mean size), and too low in 2. On the same structures the error was 0.26 eV (30%) in HSE06-D3(BJ), 0.28 eV (33%) in rev-vdW-DF2, 0.48 eV (56%) in RPBE. Of 5 differences over 0.3 eV between those cases, r²SCAN+rVV10 had the right sign in 3, and was off by 0.45 eV (55%) on average. One reference was measured in supercritical CO₂, and one is our slope through two measured rates. No barrier of a metal precursor, or on a nitride, was checked. As a rough test of energies, one molecule's ligand exchanges in r²SCAN+rVV10 released this share of a whole cycle's measured heat, which includes the film's condensation: 72% for Al₂O₃. These checks, and any counts of repeated searches, are from calculations in our DFT code, another code. On our DFT code's structures for 81 cases, VASP's barriers and energies differed from that code's by a mean 0.016 eV in r²SCAN+rVV10 (1.4% of their mean size), by 0.009 eV or less in HSE06-D3(BJ) and RPBE (under 1%), and by 0.031 eV in rev-vdW-DF2 (3%). In the 38 quickest of 64 cases that were repeated whole, r²SCAN+rVV10's values differed by a median 0.013 eV (1%). But three of those searches ended with another path or site, and had values up to fourfold, or 1.5 eV, apart. RPBE has no dispersion term, so can put a state that dispersion binds, as it does a large adsorbed molecule, far too high. The methods' agreement is therefore also counted without it. A value “on a cluster” is a hybrid's on the slab, corrected to the named method on a cluster that is cut from it, and so isn't independent of that hybrid's."], "members": [{"member": "acac", "note": "Its own record lists a doubt. Its largest rise ends at a product far above its lowest.", "r²SCAN+rVV10": 1.16, "HSE06-D3(BJ)": 1.21, "rev-vdW-DF2": 1.16, "RPBE": 1.48, "ωB97M-V on a cluster": 1.3}, {"member": "hfac", "note": "Its own record lists a doubt. Its largest rise ends at a product far above its lowest.", "r²SCAN+rVV10": 1.77, "HSE06-D3(BJ)": 1.83, "rev-vdW-DF2": 1.7, "RPBE": 1.99, "ωB97M-V on a cluster": 1.78}], "agreement": {"margin": 0.03, "all methods but RPBE and ωB97M-V on a cluster": {"on_each_member's_sign": {"agree": 2, "disagree": 0}, "on_each_pair's_order": {"agree": 1, "disagree": 0}}, "all methods": {"on_each_member's_sign": {"agree": 2, "disagree": 0}, "on_each_pair's_order": {"agree": 1, "disagree": 0}}, "HSE06-D3(BJ) against r²SCAN+rVV10": {"on_each_member's_sign": {"agree": 2, "disagree": 0}, "on_each_pair's_order": {"agree": 1, "disagree": 0}, "mean_difference": 0.055, "mean_absolute_difference_as_percent_of_the_mean_size": 3.8, "mean_absolute_difference_in_changes_between_members_as_percent_of_their_mean_size": 1.6}, "rev-vdW-DF2 against r²SCAN+rVV10": {"on_each_member's_sign": {"agree": 2, "disagree": 0}, "on_each_pair's_order": {"agree": 1, "disagree": 0}, "mean_difference": -0.035, "mean_absolute_difference_as_percent_of_the_mean_size": 2.4, "mean_absolute_difference_in_changes_between_members_as_percent_of_their_mean_size": 11.5}, "RPBE against r²SCAN+rVV10": {"on_each_member's_sign": {"agree": 2, "disagree": 0}, "on_each_pair's_order": {"agree": 1, "disagree": 0}, "mean_difference": 0.27, "mean_absolute_difference_as_percent_of_the_mean_size": 18.4, "mean_absolute_difference_in_changes_between_members_as_percent_of_their_mean_size": 16.4}, "ωB97M-V on a cluster against r²SCAN+rVV10": {"on_each_member's_sign": {"agree": 2, "disagree": 0}, "on_each_pair's_order": {"agree": 1, "disagree": 0}, "mean_difference": 0.075, "mean_absolute_difference_as_percent_of_the_mean_size": 5.1, "mean_absolute_difference_in_changes_between_members_as_percent_of_their_mean_size": 21.3}}}, {"quantity": "the largest rise on the whole way from the reactants to the products, any desorption included, in eV", "methods_and_checks": ["Plane-wave PAW DFT on slabs in VASP 6.6.1, with no zero-point terms. A learned potential proposed the structures, r²SCAN+rVV10 converged them, and any other method is a single point on those. This sort of step missed our check against measurements. Against 4 measured apparent activation energies, of silanes with silica's OH and of water with Al–CH₃, with zero-point terms added, r²SCAN+rVV10 was off by 0.27 eV on average (31% of their mean size), and too low in 2. On the same structures the error was 0.26 eV (30%) in HSE06-D3(BJ), 0.28 eV (33%) in rev-vdW-DF2, 0.48 eV (56%) in RPBE. Of 5 differences over 0.3 eV between those cases, r²SCAN+rVV10 had the right sign in 3, and was off by 0.45 eV (55%) on average. One reference was measured in supercritical CO₂, and one is our slope through two measured rates. No barrier of a metal precursor, or on a nitride, was checked. As a rough test of energies, one molecule's ligand exchanges in r²SCAN+rVV10 released this share of a whole cycle's measured heat, which includes the film's condensation: 72% for Al₂O₃. These checks, and any counts of repeated searches, are from calculations in our DFT code, another code. On our DFT code's structures for 81 cases, VASP's barriers and energies differed from that code's by a mean 0.016 eV in r²SCAN+rVV10 (1.4% of their mean size), by 0.009 eV or less in HSE06-D3(BJ) and RPBE (under 1%), and by 0.031 eV in rev-vdW-DF2 (3%). In the 38 quickest of 64 cases that were repeated whole, r²SCAN+rVV10's values differed by a median 0.013 eV (1%). But three of those searches ended with another path or site, and had values up to fourfold, or 1.5 eV, apart. RPBE has no dispersion term, so can put a state that dispersion binds, as it does a large adsorbed molecule, far too high. The methods' agreement is therefore also counted without it. A value “on a cluster” is a hybrid's on the slab, corrected to the named method on a cluster that is cut from it, and so isn't independent of that hybrid's."], "members": [{"member": "acac", "note": "Its own record lists a doubt. Its largest rise ends at a product far above its lowest.", "r²SCAN+rVV10": 3.34, "HSE06-D3(BJ)": 3.26, "rev-vdW-DF2": 3.19, "RPBE": 2.33, "ωB97M-V on a cluster": 3.3}, {"member": "hfac", "note": "Its own record lists a doubt. Its largest rise ends at a product far above its lowest.", "r²SCAN+rVV10": 3.0, "HSE06-D3(BJ)": 2.85, "rev-vdW-DF2": 2.8, "RPBE": 2.02, "ωB97M-V on a cluster": 2.86}], "agreement": {"margin": 0.03, "all methods but RPBE and ωB97M-V on a cluster": {"on_each_member's_sign": {"agree": 2, "disagree": 0}, "on_each_pair's_order": {"agree": 1, "disagree": 0}}, "all methods": {"on_each_member's_sign": {"agree": 2, "disagree": 0}, "on_each_pair's_order": {"agree": 1, "disagree": 0}}, "HSE06-D3(BJ) against r²SCAN+rVV10": {"on_each_member's_sign": {"agree": 2, "disagree": 0}, "on_each_pair's_order": {"agree": 1, "disagree": 0}, "mean_difference": -0.115, "mean_absolute_difference_as_percent_of_the_mean_size": 3.6, "mean_absolute_difference_in_changes_between_members_as_percent_of_their_mean_size": 20.6}, "rev-vdW-DF2 against r²SCAN+rVV10": {"on_each_member's_sign": {"agree": 2, "disagree": 0}, "on_each_pair's_order": {"agree": 1, "disagree": 0}, "mean_difference": -0.175, "mean_absolute_difference_as_percent_of_the_mean_size": 5.5, "mean_absolute_difference_in_changes_between_members_as_percent_of_their_mean_size": 14.7}, "RPBE against r²SCAN+rVV10": {"on_each_member's_sign": {"agree": 2, "disagree": 0}, "on_each_pair's_order": {"agree": 1, "disagree": 0}, "mean_difference": -0.995, "mean_absolute_difference_as_percent_of_the_mean_size": 31.4, "mean_absolute_difference_in_changes_between_members_as_percent_of_their_mean_size": 8.8}, "ωB97M-V on a cluster against r²SCAN+rVV10": {"on_each_member's_sign": {"agree": 2, "disagree": 0}, "on_each_pair's_order": {"agree": 1, "disagree": 0}, "mean_difference": -0.09, "mean_absolute_difference_as_percent_of_the_mean_size": 2.8, "mean_absolute_difference_in_changes_between_members_as_percent_of_their_mean_size": 29.4}}}, {"quantity": "the saddle's energy from the gas, in eV", "methods_and_checks": ["Plane-wave PAW DFT on slabs in VASP 6.6.1, with no zero-point terms. A learned potential proposed the structures, r²SCAN+rVV10 converged them, and any other method is a single point on those. This sort of step missed our check against measurements. Against 4 measured apparent activation energies, of silanes with silica's OH and of water with Al–CH₃, with zero-point terms added, r²SCAN+rVV10 was off by 0.27 eV on average (31% of their mean size), and too low in 2. On the same structures the error was 0.26 eV (30%) in HSE06-D3(BJ), 0.28 eV (33%) in rev-vdW-DF2, 0.48 eV (56%) in RPBE. Of 5 differences over 0.3 eV between those cases, r²SCAN+rVV10 had the right sign in 3, and was off by 0.45 eV (55%) on average. One reference was measured in supercritical CO₂, and one is our slope through two measured rates. No barrier of a metal precursor, or on a nitride, was checked. As a rough test of energies, one molecule's ligand exchanges in r²SCAN+rVV10 released this share of a whole cycle's measured heat, which includes the film's condensation: 72% for Al₂O₃. These checks, and any counts of repeated searches, are from calculations in our DFT code, another code. On our DFT code's structures for 81 cases, VASP's barriers and energies differed from that code's by a mean 0.016 eV in r²SCAN+rVV10 (1.4% of their mean size), by 0.009 eV or less in HSE06-D3(BJ) and RPBE (under 1%), and by 0.031 eV in rev-vdW-DF2 (3%). In the 38 quickest of 64 cases that were repeated whole, r²SCAN+rVV10's values differed by a median 0.013 eV (1%). But three of those searches ended with another path or site, and had values up to fourfold, or 1.5 eV, apart. RPBE has no dispersion term, so can put a state that dispersion binds, as it does a large adsorbed molecule, far too high. The methods' agreement is therefore also counted without it. A value “on a cluster” is a hybrid's on the slab, corrected to the named method on a cluster that is cut from it, and so isn't independent of that hybrid's."], "members": [{"member": "acac", "note": "Its own record lists a doubt. Its largest rise ends at a product far above its lowest.", "r²SCAN+rVV10": 0.33, "HSE06-D3(BJ)": 0.44, "rev-vdW-DF2": 0.36, "RPBE": 1.08, "ωB97M-V on a cluster": 0.58}, {"member": "hfac", "note": "Its own record lists a doubt. Its largest rise ends at a product far above its lowest.", "r²SCAN+rVV10": 0.93, "HSE06-D3(BJ)": 1.06, "rev-vdW-DF2": 0.91, "RPBE": 1.46, "ωB97M-V on a cluster": 1.03}], "agreement": {"margin": 0.03, "all methods but RPBE and ωB97M-V on a cluster": {"on_each_member's_sign": {"agree": 2, "disagree": 0}, "on_each_pair's_order": {"agree": 1, "disagree": 0}}, "all methods": {"on_each_member's_sign": {"agree": 2, "disagree": 0}, "on_each_pair's_order": {"agree": 1, "disagree": 0}}, "HSE06-D3(BJ) against r²SCAN+rVV10": {"on_each_member's_sign": {"agree": 2, "disagree": 0}, "on_each_pair's_order": {"agree": 1, "disagree": 0}, "mean_difference": 0.12, "mean_absolute_difference_as_percent_of_the_mean_size": 19.0, "mean_absolute_difference_in_changes_between_members_as_percent_of_their_mean_size": 3.3}, "rev-vdW-DF2 against r²SCAN+rVV10": {"on_each_member's_sign": {"agree": 2, "disagree": 0}, "on_each_pair's_order": {"agree": 1, "disagree": 0}, "mean_difference": 0.005, "mean_absolute_difference_as_percent_of_the_mean_size": 4.0, "mean_absolute_difference_in_changes_between_members_as_percent_of_their_mean_size": 8.3}, "RPBE against r²SCAN+rVV10": {"on_each_member's_sign": {"agree": 2, "disagree": 0}, "on_each_pair's_order": {"agree": 1, "disagree": 0}, "mean_difference": 0.64, "mean_absolute_difference_as_percent_of_the_mean_size": 101.6, "mean_absolute_difference_in_changes_between_members_as_percent_of_their_mean_size": 36.7}, "ωB97M-V on a cluster against r²SCAN+rVV10": {"on_each_member's_sign": {"agree": 2, "disagree": 0}, "on_each_pair's_order": {"agree": 1, "disagree": 0}, "mean_difference": 0.175, "mean_absolute_difference_as_percent_of_the_mean_size": 27.8, "mean_absolute_difference_in_changes_between_members_as_percent_of_their_mean_size": 25.0}}}, {"quantity": "the adsorption energy, in eV", "methods_and_checks": ["Plane-wave PAW DFT on slabs in VASP 6.6.1, with no zero-point terms. A learned potential proposed the structures, r²SCAN+rVV10 converged them, and any other method is a single point on those. This sort of step missed our check against measurements. Against 4 measured apparent activation energies, of silanes with silica's OH and of water with Al–CH₃, with zero-point terms added, r²SCAN+rVV10 was off by 0.27 eV on average (31% of their mean size), and too low in 2. On the same structures the error was 0.26 eV (30%) in HSE06-D3(BJ), 0.28 eV (33%) in rev-vdW-DF2, 0.48 eV (56%) in RPBE. Of 5 differences over 0.3 eV between those cases, r²SCAN+rVV10 had the right sign in 3, and was off by 0.45 eV (55%) on average. One reference was measured in supercritical CO₂, and one is our slope through two measured rates. No barrier of a metal precursor, or on a nitride, was checked. As a rough test of energies, one molecule's ligand exchanges in r²SCAN+rVV10 released this share of a whole cycle's measured heat, which includes the film's condensation: 72% for Al₂O₃. These checks, and any counts of repeated searches, are from calculations in our DFT code, another code. On our DFT code's structures for 81 cases, VASP's barriers and energies differed from that code's by a mean 0.016 eV in r²SCAN+rVV10 (1.4% of their mean size), by 0.009 eV or less in HSE06-D3(BJ) and RPBE (under 1%), and by 0.031 eV in rev-vdW-DF2 (3%). In the 38 quickest of 64 cases that were repeated whole, r²SCAN+rVV10's values differed by a median 0.013 eV (1%). But three of those searches ended with another path or site, and had values up to fourfold, or 1.5 eV, apart. RPBE has no dispersion term, so can put a state that dispersion binds, as it does a large adsorbed molecule, far too high. The methods' agreement is therefore also counted without it. A value “on a cluster” is a hybrid's on the slab, corrected to the named method on a cluster that is cut from it, and so isn't independent of that hybrid's."], "members": [{"member": "acac", "note": "Its own record lists a doubt. Its largest rise ends at a product far above its lowest.", "r²SCAN+rVV10": -0.83, "HSE06-D3(BJ)": -0.76, "rev-vdW-DF2": -0.79, "RPBE": -0.4, "ωB97M-V on a cluster": -0.72}, {"member": "hfac", "note": "Its own record lists a doubt. In its adsorbed state a bond of the surface's own has already changed. Its largest rise ends at a product far above its lowest.", "r²SCAN+rVV10": -0.84, "HSE06-D3(BJ)": -0.78, "rev-vdW-DF2": -0.79, "RPBE": -0.53, "ωB97M-V on a cluster": -0.75}], "agreement": {"margin": 0.03, "all methods but RPBE and ωB97M-V on a cluster": {"on_each_member's_sign": {"agree": 2, "disagree": 0}, "on_each_pair's_order": {"agree": 0, "disagree": 0, "too_close_to_tell": 1}}, "all methods": {"on_each_member's_sign": {"agree": 2, "disagree": 0}, "on_each_pair's_order": {"agree": 0, "disagree": 0, "too_close_to_tell": 1}}, "HSE06-D3(BJ) against r²SCAN+rVV10": {"on_each_member's_sign": {"agree": 2, "disagree": 0}, "on_each_pair's_order": {"agree": 0, "disagree": 0, "too_close_to_tell": 1}, "mean_difference": 0.065, "mean_absolute_difference_as_percent_of_the_mean_size": 7.8, "mean_absolute_difference_in_changes_between_members_as_percent_of_their_mean_size": null}, "rev-vdW-DF2 against r²SCAN+rVV10": {"on_each_member's_sign": {"agree": 2, "disagree": 0}, "on_each_pair's_order": {"agree": 0, "disagree": 0, "too_close_to_tell": 1}, "mean_difference": 0.045, "mean_absolute_difference_as_percent_of_the_mean_size": 5.4, "mean_absolute_difference_in_changes_between_members_as_percent_of_their_mean_size": null}, "RPBE against r²SCAN+rVV10": {"on_each_member's_sign": {"agree": 2, "disagree": 0}, "on_each_pair's_order": {"agree": 0, "disagree": 0, "too_close_to_tell": 1}, "mean_difference": 0.37, "mean_absolute_difference_as_percent_of_the_mean_size": 44.3, "mean_absolute_difference_in_changes_between_members_as_percent_of_their_mean_size": null}, "ωB97M-V on a cluster against r²SCAN+rVV10": {"on_each_member's_sign": {"agree": 2, "disagree": 0}, "on_each_pair's_order": {"agree": 0, "disagree": 0, "too_close_to_tell": 1}, "mean_difference": 0.1, "mean_absolute_difference_as_percent_of_the_mean_size": 12.0, "mean_absolute_difference_in_changes_between_members_as_percent_of_their_mean_size": null}}}, {"quantity": "the reaction energy, in eV", "methods_and_checks": ["Plane-wave PAW DFT on slabs in VASP 6.6.1, with no zero-point terms. A learned potential proposed the structures, r²SCAN+rVV10 converged them, and any other method is a single point on those. This sort of step missed our check against measurements. Against 4 measured apparent activation energies, of silanes with silica's OH and of water with Al–CH₃, with zero-point terms added, r²SCAN+rVV10 was off by 0.27 eV on average (31% of their mean size), and too low in 2. On the same structures the error was 0.26 eV (30%) in HSE06-D3(BJ), 0.28 eV (33%) in rev-vdW-DF2, 0.48 eV (56%) in RPBE. Of 5 differences over 0.3 eV between those cases, r²SCAN+rVV10 had the right sign in 3, and was off by 0.45 eV (55%) on average. One reference was measured in supercritical CO₂, and one is our slope through two measured rates. No barrier of a metal precursor, or on a nitride, was checked. As a rough test of energies, one molecule's ligand exchanges in r²SCAN+rVV10 released this share of a whole cycle's measured heat, which includes the film's condensation: 72% for Al₂O₃. These checks, and any counts of repeated searches, are from calculations in our DFT code, another code. On our DFT code's structures for 81 cases, VASP's barriers and energies differed from that code's by a mean 0.016 eV in r²SCAN+rVV10 (1.4% of their mean size), by 0.009 eV or less in HSE06-D3(BJ) and RPBE (under 1%), and by 0.031 eV in rev-vdW-DF2 (3%). In the 38 quickest of 64 cases that were repeated whole, r²SCAN+rVV10's values differed by a median 0.013 eV (1%). But three of those searches ended with another path or site, and had values up to fourfold, or 1.5 eV, apart. RPBE has no dispersion term, so can put a state that dispersion binds, as it does a large adsorbed molecule, far too high. The methods' agreement is therefore also counted without it. A value “on a cluster” is a hybrid's on the slab, corrected to the named method on a cluster that is cut from it, and so isn't independent of that hybrid's."], "members": [{"member": "acac", "note": "Its own record lists a doubt. Its largest rise ends at a product far above its lowest.", "r²SCAN+rVV10": 1.55, "HSE06-D3(BJ)": 1.58, "rev-vdW-DF2": 1.5, "RPBE": 1.08}, {"member": "hfac", "note": "Its own record lists a doubt. Its largest rise ends at a product far above its lowest.", "r²SCAN+rVV10": 1.58, "HSE06-D3(BJ)": 1.5, "rev-vdW-DF2": 1.49, "RPBE": 1.05}], "agreement": {"margin": 0.03, "all methods but RPBE": {"on_each_member's_sign": {"agree": 2, "disagree": 0}, "on_each_pair's_order": {"agree": 0, "disagree": 0, "too_close_to_tell": 1}}, "all methods": {"on_each_member's_sign": {"agree": 2, "disagree": 0}, "on_each_pair's_order": {"agree": 0, "disagree": 0, "too_close_to_tell": 1}}, "HSE06-D3(BJ) against r²SCAN+rVV10": {"on_each_member's_sign": {"agree": 2, "disagree": 0}, "on_each_pair's_order": {"agree": 0, "disagree": 0, "too_close_to_tell": 1}, "mean_difference": -0.025, "mean_absolute_difference_as_percent_of_the_mean_size": 3.5, "mean_absolute_difference_in_changes_between_members_as_percent_of_their_mean_size": 366.7}, "rev-vdW-DF2 against r²SCAN+rVV10": {"on_each_member's_sign": {"agree": 2, "disagree": 0}, "on_each_pair's_order": {"agree": 0, "disagree": 0, "too_close_to_tell": 1}, "mean_difference": -0.07, "mean_absolute_difference_as_percent_of_the_mean_size": 4.5, "mean_absolute_difference_in_changes_between_members_as_percent_of_their_mean_size": 133.3}, "RPBE against r²SCAN+rVV10": {"on_each_member's_sign": {"agree": 2, "disagree": 0}, "on_each_pair's_order": {"agree": 0, "disagree": 0, "too_close_to_tell": 1}, "mean_difference": -0.5, "mean_absolute_difference_as_percent_of_the_mean_size": 31.9, "mean_absolute_difference_in_changes_between_members_as_percent_of_their_mean_size": 200.0}}}]}